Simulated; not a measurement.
{"formula": "Ba2MgH6", "space_group": "P-3m1", "property": "band gap under pressure", "method": {"name": "r²SCAN, from cells of slightly less and more volume with the shape and atoms relaxed, at 0 K", "program": "dft", "known_error": "In our tests of r²SCAN on nine mostly stiff crystals without moments, the gap's dE/d ln V was on average 1.0 eV from the measured one and its dE/dP 7 meV per GPa, though a soft crystal's error per GPa can be many times that."}, "notes": ["The remaining notes are on the crystal's structure and ground state.", "The gap in r²SCAN is typically 20 to 30% too narrow, by our tests."], "caution": "Some of these results are doubtful; see the notes after them.", "structure": {"cell": {"a": 5.694, "c": 4.519}, "sites": [["Ba", "2d", "1/3", "2/3", 0.2672], ["Mg", "1a", 0, 0, 0], ["H", "6i", 0.171, 0.829, 0.7751]], "relaxed_in": "r²SCAN", "starting_structure": "a calculated one from the Materials Project"}, "values": {"gap_slope_with_pressure_meV_per_GPa": 1.0, "gap_slope_with_log_volume_eV": -0.04, "least_direct_gap_slope_with_log_volume_eV": -0.54, "hydrostatic_bulk_modulus_GPa": 40.1}, "ground_state": {"method": "r²SCAN", "program": "dft", "energy_above_hull_meV_per_atom": 0, "band_gap_eV": 3.42, "magnetic_order": "none"}, "notes_on_the_results": {"notes": ["With 2% less and more volume (steps of 0.02 in ln V), and the shape and atoms relaxed, the pressure changes by +0.83 and −0.77 GPa, which is a bulk modulus of 40.1 GPa. Each 1% of volume changes a by 0.32% and c by 0.36%.", "The r²SCAN gap changes by 0 meV when squeezed and by −1 meV when stretched, so dE/d ln V is −0.04 eV and dE/dP is 1.0 meV per GPa.", "The least direct gap changes by +10 meV when squeezed and by −12 meV when stretched, so its dE/d ln V is −0.54 eV and its dE/dP is 13.4 meV per GPa.", "A slope of under 1 eV in the volume is within the method's error, so even its sign is unsure."]}, "run_times": {"this_property": ["r²SCAN relaxation in a fixed cell, 5 runs (9 atoms, 384 k-points): from 4 s (1 step) to 9 s (4 steps) on 16 vCPUs (AMD EPYC), summing to 33 s.", "r²SCAN single point with band energies, 3 runs (9 atoms, 80 k-points, bands at 61 k-points): 7 to 9 s each on 4 vCPUs (AMD EPYC), summing to 25 s.", "Together these used 10 vCPU-minutes."]}}